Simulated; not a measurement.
{"formula": "Zr6Zn5Ga", "space_group": "Immm", "property": "plasma frequency and Fermi velocity", "method": {"name": "r²SCAN", "program": "The DFT code and BoltzTraP2 26.3.1", "known_error": "In our tests on 28 metals, its plasma frequencies missed the measured ones by 13% in the median and were mostly too high, most of all in the magnets Fe and FeSn, at 1.7 and 2.6 times the measured."}, "notes": ["BoltzTraP2 interpolated the bands from 1173 irreducible k-points. The sums over the Fermi surface are at 300 K, without spin–orbit coupling. The plasma frequency is Drude's, unscreened. All electrons are taken to have one mean free path λ, which isn't calculated. Correlations that make electrons heavier are left out."], "values": {"plasma_frequency_eV": 2.99, "rms_fermi_velocity_1e5_m_per_s": 3.39, "resistivity_times_mean_free_path_1e-16_ohm_m2": 20.2, "lowest_plasma_frequency_eV": 2.96, "highest_plasma_frequency_eV": 3.03, "resistivity_times_mean_free_path_along_best_axis_1e-16_ohm_m2": 19.9, "resistivity_times_mean_free_path_along_worst_axis_1e-16_ohm_m2": 20.8}, "structure": {"cell": {"a": 4.694, "b": 6.688, "c": 14.083}, "sites": [["Zr", "4g", 0, 0.2491, 0], ["Zr", "8l", 0, 0.2504, 0.3334], ["Zn", "2b", 0, 0.5, 0.5], ["Zn", "4i", 0, 0, 0.1671], ["Zn", "4j", 0.5, 0, 0.3302], ["Ga", "2c", 0.5, 0.5, 0]], "relaxed_in": "r²SCAN", "starting_structure": "a calculated one from the Alexandria database"}, "ground_state": {"method": "r²SCAN", "program": "dft", "energy_above_hull_meV_per_atom": 34, "magnetic_order": "none"}, "notes_on_the_results": {"notes": ["The plasma frequency is 3.03 eV along a, 2.97 along c and 2.96 along b, with a root mean square of 2.99. On their own k-mesh, these sums have 0.55 states per eV and atom at the Fermi level.", "The resistivity times λ is 19.9 × 10⁻¹⁶ Ω m² along a, 20.1 along b and 20.8 along c, with a harmonic mean of 20.2."]}, "run_times": {"this_property": ["r²SCAN single point with band energies, 7 runs (12 atoms, 192 k-points): from 8 s (bands at 65 k-points) to 38 s (bands at 1,173 k-points) on 16 vCPUs (AMD EPYC), summing to 2.4 min.", "BoltzTraP2, band interpolation and Boltzmann transport, 4 runs (12 atoms, 8 bands): from 3 s (65 irreducible k-points) to 10 s (1,173 irreducible k-points) on 4 vCPUs (AMD EPYC), summing to 22 s.", "Together these used 40 vCPU-minutes."]}}